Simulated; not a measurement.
{"formula": "Hg3SeS2", "space_group": "Cc", "property": "dielectric response", "method": {"name": "r²SCAN perturbation theory for the field, and r²SCAN+rVV10 finite displacements for the vibrations, at 0 K", "program": "dft", "known_error": "In our tests against measurements, in r²SCAN, electronic permittivities were typically 5% off (81 crystals)."}, "notes": ["HSE06, or a U, can also open a gap in a crystal that is really a metal, and an insulator's response then doesn't apply to it.", "The remaining notes are on the crystal's structure and ground state.", "The ground state's two gaps alone don't show whether spin–orbit coupling has inverted the bands."], "caution": "The crystal's structure or ground state is in some doubt; see the notes after the results.", "structure": {"cell": {"a": 7.319, "b": 12.686, "c": 7.314, "beta": 109.46}, "sites": [["Hg", "4a", 0, 0.0821, 0], ["Hg", "4a", 0.0131, 0.2441, 0.5035], ["Hg", "4a", 0.0138, 0.4093, 0.0145], ["Se", "4a", 0.3844, 0.0843, 0.1299], ["S", "4a", 0.3835, 0.2535, 0.632], ["S", "4a", 0.3836, 0.4171, 0.1302]], "relaxed_in": "r²SCAN+rVV10", "starting_structure": "a calculated one from the Alexandria database"}, "values": {"static_permittivity": null, "electronic_permittivity": null, "ionic_permittivity": null, "refractive_index": null, "principal_refractive_indices": null, "birefringence": null, "reflectance_below_the_gap": null, "electronic_polarisability_Å3_per_formula_unit": null, "static_permittivity_tensor": null, "electronic_permittivity_tensor": null, "born_charges_e": null, "infrared_active_frequencies_cm-1": null, "permittivity_that_each_adds": null, "other_optical_frequencies_cm-1": null, "highest_polar_longitudinal_frequency_cm-1": null}, "ground_state": {"method": "r²SCAN+rVV10", "program": "dft", "energy_above_hull_meV_per_atom": 38, "magnetic_order": "none"}, "notes_on_the_results": {"notes": ["No permittivity is given. In r²SCAN+rVV10 the crystal has no gap, so it screens a steady field completely.", "The crystal has no gap in r²SCAN+rVV10, and a separate run found one of 0.17 eV in HSE06. Band gap in HSE06, with spin–orbit coupling: 0.14 eV, against 0.17 eV without it.", "The remaining notes are on the crystal's structure and ground state.", "The ground state's bands, in r²SCAN+rVV10, touch or overlap only slightly, and that functional can close a real gap."]}}